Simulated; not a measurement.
{"formula": "SrMgCu", "space_group": "P-62m", "property": "optical response and colour of a metal", "method": {"name": "r²SCAN", "program": "dft", "known_error": "In our tests on 21 metals, its reflectance near 633 nm missed the measured one by 4 percentage points in the median, but by 19 to 28 in copper, TiN and AuAl₂, and in an earlier test by 38 in VN."}, "notes": ["The spectrum is that of independent particles, without local fields or spin–orbit coupling. The free electrons' damping isn't calculated, but taken as 0.1 eV. The transitions between bands are smeared by 0.1 eV, and their lifetimes, which would smooth peaks and dips, are left out.", "A reflectance is a flat surface's at normal incidence, and the colour is that of its mirror reflection in daylight. They and ε are means over polarisations. The film is free-standing and has that mean ε, and the sunlight is AM1.5G. The sphere is far smaller than the wavelength, and a value for a range is a mean over photon energy. The dip is the lowest clear local minimum from 390 to 750 nm, and its place is only rough.", "r²SCAN puts the filled d bands of Cu too high, so any transitions from them begin too low, in a true metal by some tenths of an eV.", "The lowest plasmon is taken as the first energy at which ε₁ rises through zero with an ε₂ under 2, or under 5 if that zero is sharp. The strongest peak of energy loss can lie far higher. Over 8 eV ε₁ often grazes zero, so the plasmon can be many eV wide, and another zero could have counted. Its energy hasn't been tested against measurement."], "values": {"unscreened_plasma_energy_of_free_electrons_eV": 3.87, "least_unscreened_plasma_energy_over_polarisations_eV": 3.54, "polarisation_of_plasmon_and_onset": "along c", "lowest_plasmon_eV": 10.6, "interband_onset_eV": null, "reflectance_percent": {"450 nm": 53, "550 nm": 68, "633 nm": 73, "650 nm": 74}, "permittivity_at_633_nm": {"ε1": -11, "ε2": 8.5}, "dip_in_reflectance": {"wavelength_nm": 430, "reflectance_percent": 50}, "interband_ε2": {"0.5 eV": 93, "0.75 eV": 47, "1 eV": 28, "1.25 eV": 20, "1.5 eV": 17, "2 eV": 8.2, "3 eV": 5.9, "5 eV": 2.1}, "plasmonic_quality_−ε1/ε2_at_633_nm": 1.3, "colour_CIELAB": {"L*": 86, "a*": -2, "b*": 11, "C*": 12}, "sunlight_absorbed_by_an_opaque_piece_percent": 28, "daylight_through_a_10_nm_film_percent": 43, "width_of_hyperbolic_range_eV": 0.0, "absorption_of_a_small_sphere_in_water_um2_per_um3": {"400 to 700 nm": 35, "700 to 1350 nm": 4.4}, "mean_interband_ε2_from_800_to_2500_nm": 35}, "structure": {"cell": {"a": 7.843, "c": 4.35}, "sites": [["Sr", "3f", 0.4141, 0, 0], ["Mg", "3g", 0.7693, 0, 0.5], ["Cu", "1a", 0, 0, 0], ["Cu", "2d", "1/3", "2/3", 0.5]], "relaxed_in": "r²SCAN", "starting_structure": "a calculated one from the Alexandria database"}, "ground_state": {"method": "r²SCAN", "program": "dft", "energy_above_hull_meV_per_atom": 71, "magnetic_order": "none"}, "notes_on_the_results": {"notes": ["The free electrons' plasma energy is 3.87 eV (3.5 across c and 4.5 along c). The plasmon is given for light polarised along c, where the crystal conducts best. With the transitions between bands, the lowest plasmon lies at 10.60 eV, where that polarisation's ε₁ rises through zero and ε₂, with the free electrons' part, is 0.43.", "For light polarised along c, the ε₂ of the transitions between bands is already over 1 at 0.3 eV, the lowest energy that is looked at, so no onset is given. A clear window, in which it stays under 1 just above the plasmon, is looked for only where the plasmon lies under 5 eV.", "At 633 nm, depending on the polarisation, it reflects 71% across c and 75% along c, a contrast of 3 points by the unrounded values.", "Between 0.5 and 5 eV, a small sphere of it in water absorbs with its most prominent peak at 4.25 eV, where its cross-section for each volume is 168 μm² per μm³ and ε is −2.7 + 2.4i for the polarisation that absorbs most. The sphere's plasmon needs ε₁ near −3.5 and a small ε₂.", "The remaining notes are on the crystal's structure and ground state.", "Another structure of this formula, one from Alexandria in space group Pnma, lies 12 meV per atom below the crystal."]}, "run_times": {"this_property": ["r²SCAN single point with independent-particle optics (9 atoms, 360 k-points, 140 bands, k·p interpolation between the k-points): 1.8 min on 4 vCPUs (AMD EPYC)."]}}